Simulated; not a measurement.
{"formula": "Ca6Cu2Al", "space_group": "Immm", "property": "Bader charges", "method": {"name": "r²SCAN, with Bader's analysis of the density", "program": "our DFT code", "known_error": "In our tests on over 100 crystals, our DFT code's and VASP's mean charges of an element differed by 0.01 e in the median, and by about 0.3 e at most, in perchlorates, where our DFT code's match a calculation with all the electrons."}, "notes": ["Sites are numbered by element in the order of the structure's list, and are given only where an element's atoms differ by 0.05 e or more.", "A Bader charge is not an oxidation state: in a salt it's usually smaller, and in an alloy it also counts how the atoms share the space.", "Our own script averages the atoms' charges, and gives any maximum of the density on a bond between two like atoms of a non-metal or metalloid to those atoms.", "Electrons between the atoms, as in an electride, count as an atom's unless the density has a maximum there."], "values": {"mean_charges_e": {"Ca": 1.17, "Cu": -1.75, "Al": -2.64}, "charges_of_unlike_sites_e": {"Ca1": 1.15, "Ca2": 1.16, "Ca3": 1.21, "Cu1": -1.67, "Cu2": -1.83, "Al1": -2.93, "Al2": -2.35}, "mean_basin_volumes_Å3": {"Ca": 18.8, "Cu": 37.6, "Al": 60.8}, "electrons_outside_the_atoms_per_formula_unit": 0.9}, "structure": {"cell": {"a": 9.728, "b": 10.067, "c": 10.776}, "sites": [["Ca", "8l", 0, 0.3057, 0.2382], ["Ca", "8m", 0.2006, 0, 0.1739], ["Ca", "8n", 0.2842, 0.3161, 0], ["Cu", "4g", 0, 0.1297, 0], ["Cu", "4i", 0, 0, 0.3867], ["Al", "2b", 0, 0.5, 0.5], ["Al", "2d", 0.5, 0, 0.5]], "relaxed_in": "r²SCAN", "starting_structure": "a calculated one from the Alexandria database"}, "ground_state": {"method": "r²SCAN", "program": "our DFT code", "energy_above_hull_meV_per_atom": 39, "magnetic_order": "none"}, "notes_on_the_results": {"notes": ["The density has maxima away from the nuclei, whose 0.90 electrons per formula unit belong to no atom.", "The basins leave out 6% of the cell, where the density is under 0.001 electrons per bohr³ or belongs to no atom."]}, "run_times": {"this_property": ["Our DFT code, r²SCAN single point with Bader charges (18 atoms, 192 k-points): 31 s on 16 vCPUs (Intel Xeon)."]}}